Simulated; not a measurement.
{"formula": "SrBe2(PO4)2", "space_group": "P2_1/c", "property": "orbital make-up of the electronic states", "method": {"name": "r²SCAN, with Löwdin's projections of the states", "program": "our DFT code", "known_error": "In our tests on 61 crystals, our DFT code and VASP agreed within 0.05 eV on a centre and 1 point on a share nine times in ten, but another choice of orbitals often changes a share by 10 to 60% of itself, and typically moves a centre by 0.1 eV, or by 0.3 for an early metal's d and 0.7 for a metal's p."}, "notes": ["Our DFT code projects the states on free atoms' orbitals, made orthogonal by Löwdin's method, and our own script averages over energy, so counts and shares are approximate.", "A shell's centre is the mean energy of the middle 80% of its filled states, over all its element's atoms, and its marks are the means around their 10% and 90% points. Its count includes its share of the bonds, so a formally empty shell has one too.", "What a shell has below the lowest energy that is counted, as in the 2s bands of N, O and F, is left out, so its count can be short.", "Energies are from the valence-band top, and states are counted down to −12 eV. A shell may have gaps between its marks, so its centre is a mean and needn't be a level. Weight in a distant band can pull a mark far out, and the centre too.", "The shares of the highest filled and the lowest empty state are means over any states that are degenerate with them. Those within 0.3 eV can differ, since a flatter band nearby can outweigh that state.", "The empty d shell of Sr is projected on for the shares, and not for the counts.", "The d shell of Sr is wide enough to take in part of the neighbours' states, so its weight in the filled states can be too high.", "The remaining notes are on the crystal's structure and ground state.", "The gap in r²SCAN is typically 20 to 30% too narrow, by our tests."], "caution": "Some of these results are doubtful; see the notes after them.", "structure": {"cell": {"a": 8, "b": 8.994, "c": 8.414, "beta": 90.13}, "sites": [["Sr", "4e", 0.2443, 0.0877, 0.3906], ["Be", "4e", 0.071, 0.081, 0.7726], ["Be", "4e", 0.4264, 0.693, 0.4366], ["P", "4e", 0.0637, 0.6953, 0.4335], ["P", "4e", 0.4378, 0.0857, 0.7684], ["O", "4e", 0.0095, 0.5879, 0.2997], ["O", "4e", 0.0492, 0.6426, 0.8719], ["O", "4e", 0.0626, 0.1812, 0.9296], ["O", "4e", 0.2392, 0.6617, 0.4914], ["O", "4e", 0.2592, 0.0934, 0.6986], ["O", "4e", 0.4436, 0.1867, 0.9139], ["O", "4e", 0.4438, 0.6385, 0.8649], ["O", "4e", 0.494, 0.5731, 0.3054]], "relaxed_in": "r²SCAN", "starting_structure": "a calculated one from the Materials Project"}, "values": {"filled_shells": {"P 3p": {"electrons_per_atom": 1.1, "centre_eV": -5.07, "lower_mark_eV": -6.2, "upper_mark_eV": -2.6}, "O 2p": {"electrons_per_atom": 5.1, "centre_eV": -2.68, "lower_mark_eV": -6.3, "upper_mark_eV": -0.4}}, "shares_within_0.3_eV_of_the_valence_band_top_percent": {"O 2p": 98, "Sr 4d": 1, "the rest": 1}, "shares_within_0.3_eV_of_the_conduction_band_bottom_percent": {"Sr 4d": 5, "O 2p": 2, "P 3p": 1, "the rest": 92}, "shares_of_the_highest_filled_state_percent": {"O 2p": 98, "the rest": 1}, "shares_of_the_lowest_empty_state_percent": {"Sr 4d": 4, "O 2p": 1, "the rest": 94}}, "ground_state": {"method": "r²SCAN", "program": "our DFT code", "energy_above_hull_meV_per_atom": 0, "magnetic_order": "none"}, "notes_on_the_results": {"notes": ["The rest of the states lies in shells that aren't named, such as most elements' outer s, or in no orbital, as between the atoms. At the conduction-band bottom it is so large that the named shells are a poor description. Most metals' empty p shells aren't projected on, so their neighbours' counts and shares take in part of that weight."]}, "run_times": {"this_property": ["Our DFT code, r²SCAN single point with density of states, 2 runs (52 atoms, 3×3×3 k-mesh, 7×7×7 k-mesh for the density of states): 73 s to 2.3 min each on 16 vCPUs (AMD EPYC).", "Of these, the runs added for the analysis of the shells (methods run: r²SCAN) used 19 vCPU-minutes.", "Of these, the runs added for the analysis of the band edges (methods run: r²SCAN) used 37 vCPU-minutes.", "A calculation may also rest on runs that weren't added for it."]}}